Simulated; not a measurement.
{"fragment": "SiH2OH", "formula": "SiH3O", "face": "Ru(0001)", "about": "Part of a network of reactions for the thermal atomic layer deposition of Ru on itself. The slab was cut from the crystal at rev-vdW-DF2's lattice (a = 2.711, c = 4.276 Å), and is 6.4 Å thick, with its lowest 50% of atoms held. In rev-vdW-DF2's tests of this slab with Cl, CO and an adatom, a finer k-mesh than the energies' moved an energy of adsorption by up to 0.01 eV (0.5%), a wider cell (where the site was the same) by 0.01 eV (0.6%), and more held layers by 0.07 eV (3.3%), where the percentages are of those energies' mean size.", "method": "Plane-wave PAW DFT. rev-vdW-DF2 made the structures and vibrations, from starts that learned potentials proposed, and r²SCAN+rVV10, optB88-vdW and RPBE are single points on those structures. optB88-vdW is close kin to rev-vdW-DF2, so their agreement shows little, and RPBE has no dispersion, so it binds large fragments too weakly. A star marks what is adsorbed. Each fragment is alone in its cell on a clean face, where a film that grows is crowded and rough. Energies are electronic, with no zero-point energy unless they say so. The slab is Ru64, with its lowest 32 atoms held, in a cell of 1.02 nm² by 22.5 Å, with a dipole correction. Its k-mesh is 2×2 shifted for structures and 3×3 shifted for energies, which are extrapolated from a Gaussian smearing of 0.2 eV. Each energy had a search for lower electronic states. rev-vdW-DF2's also tested for a magnet, and the other methods have spin only where it found one. Free molecules and solids were relaxed in rev-vdW-DF2 too, in cells and meshes of their own, and each method has one cutoff for them and the slab. Atoms count as bonded within 1.22 times the sum of their covalent radii plus 0.1 Å, and hollows of different stacking aren't told apart. Wavenumbers are with the slab held still, so by the reduced mass the stretch of a bond to one of its atoms is too low, by up to about half where that atom is much the lighter.", "search": "The learned potential PET-MAD relaxed 40 starts, which were made by docking it at random sites. It then tried 16 changes to the lowest. Another learned potential relaxed 96 more starts. DFT relaxed 3 of the proposed structures.", "known_errors": ["Against 9 binding energies of H, O and small molecules on Ru, Rh and Ir, derived from measurements, the mean absolute error was 0.33 eV (29% of the mean size) in rev-vdW-DF2, 0.49 (43%) in r²SCAN+rVV10, 0.33 (29%) in optB88-vdW and 0.29 (25%) in RPBE. In rev-vdW-DF2, all of them were too strong. RPBE's error is mostly that of NH₃ and two alkanes, which it binds too weakly or not at all. In rev-vdW-DF2, 7 differences between them of over 0.2 eV (0.61 on average) were 25% off, and 100% had the right sign. So rev-vdW-DF2 missed our pass mark (0.2 eV and 25%, with differences under 50% off and 85% right in sign). Trends between faces are barely tested. No measured case had a halogen, a precursor or a large ligand, or was on Mo or a compound.", "A random 75 early fragments were searched again, about three times as hard and from another seed. In rev-vdW-DF2 that found a state over 0.1 eV lower (3% of a mean formation energy) in 6 of them, by at most 0.8 eV. The larger ones among them had had about 50 to 65 starts on PET-MAD, where later ones have 112."], "first_starts_that_became_something_else_on_PET-MAD": {"SiOH* + 2 H*": 26, "SiHOH* + H*": 1}, "formation_energy_eV": {"reaction": "H2O(g) + SiH4(g) → SiH2OH* + 1.5 H2(g)", "rev-vdW-DF2": -3.28, "r²SCAN+rVV10": -3.7, "optB88-vdW": -3.1, "RPBE": -2.46, "range": "1.24 eV, 40% of their mean size (0.60 eV without RPBE)", "signs": "agree"}, "in_rev-vdW-DF2": {"bonded": "Si to 3 Ru; H to 1 Ru (×2)", "bonds_to_the_slab_Å": {"Si3–Ru(s)": [2.34, 2.38, 2.4], "H4–Ru(s)": [1.69], "H5–Ru(s)": [1.67]}, "own_bonds_Å": {"O1–H2": 0.97, "O1–Si3": 1.64, "Si3–H4": 1.84}, "bader_charge_e": 0.23, "bader_charges_e": {"O1": -1.38, "H2": 0.59, "Si3": 1.59, "H4": -0.31, "H5": -0.26}, "work_function_eV": {"clean": 5.3, "with_it": 4.9}, "d_band_centre_of_the_bonded_atoms_when_clean_eV": -1.46, "largest_move_of_a_slab_atom_Å": 0.1, "wavenumbers_cm-1": "91 102 156 224 249 284 353 381 474 677 777 904 1728 1773 3719", "poses_and_their_eV_above_it_on_the_structures_mesh": [["Si to 3 Ru; H to 1 Ru (×2)", 0.0], ["O to 1 Ru; Si to 3 Ru; H to 1 Ru", 0.36]], "structure_Å": "O1 0.00 0.00 3.44; H2 -0.56 -0.66 3.89; Si3 -0.05 0.02 1.80; H4 1.40 1.15 1.75; H5 -1.58 1.21 1.72; Ru(s) -0.08 -1.50 0.03; Ru(s) -1.47 0.92 0.08; Ru(s) 1.33 0.93 0.08"}, "doubts": ["Some of these results are doubtful; see the notes after them."], "notes_on_the_results": {"doubts": ["It is 0.36 eV higher in rev-vdW-DF2 in the lowest pose found with no bond past the usual limit.", "In DFT 1 of its 3 starts didn't stay whole, and the lowest of those became SiOH* + 2 H*, so this minimum may be a high and short-lived one, whose energy is no guide to how strongly the face binds it."]}, "run_times": ["a search for a fragment's poses with the learned potential PET-MAD (69 atoms): 216 s on 16 vCPUs (AMD EPYC).", "relaxations with a learned potential, and not DFT (69 atoms): 10 s on one shared H100.", "rev-vdW-DF2 relaxation of a slab, 4 runs (64 to 69 atoms): 29 to 196 s each on 16 vCPUs (AMD EPYC, Intel Xeon).", "rev-vdW-DF2 single point on a slab, with a search for lower electronic states, 3 runs (64 to 69 atoms): 16 to 310 s each on 16 vCPUs (AMD EPYC).", "r²SCAN+rVV10 single point on a slab, with a search for lower electronic states, 2 runs (64 to 69 atoms): 130 to 173 s each on 16 vCPUs (AMD EPYC).", "optB88-vdW single point on a slab, with a search for lower electronic states, 2 runs (64 to 69 atoms): 32 to 50 s each on 16 vCPUs (AMD EPYC).", "RPBE single point on a slab, with a search for lower electronic states, 2 runs (64 to 69 atoms): 24 to 37 s each on 16 vCPUs (AMD EPYC).", "rev-vdW-DF2 force constants of an adsorbate by finite differences in the DFT code (69 atoms): 945 s on 16 vCPUs (Intel Xeon)."]}